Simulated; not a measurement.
{"formula": "LaAu2Al2", "space_group": "I4/mmm", "property": "plasma frequency and Fermi velocity", "method": {"name": "r²SCAN", "program": "The DFT code and BoltzTraP2 26.3.1", "known_error": "In our tests on 28 metals, its plasma frequencies missed the measured ones by 13% in the median and were mostly too high, most of all in the magnets Fe and FeSn, at 1.7 and 2.6 times the measured."}, "notes": ["BoltzTraP2 interpolated the bands from 180 irreducible k-points. The sums over the Fermi surface are at 300 K, without spin–orbit coupling. The plasma frequency is Drude's, unscreened. All electrons are taken to have one mean free path λ, which isn't calculated. Correlations that make electrons heavier are left out."], "values": {"plasma_frequency_eV": 5.14, "rms_fermi_velocity_1e5_m_per_s": 6.75, "resistivity_times_mean_free_path_1e-16_ohm_m2": 13.5, "lowest_plasma_frequency_eV": 4.14, "highest_plasma_frequency_eV": 5.58, "resistivity_times_mean_free_path_along_best_axis_1e-16_ohm_m2": 11.5, "resistivity_times_mean_free_path_along_worst_axis_1e-16_ohm_m2": 20.7}, "structure": {"cell": {"a": 4.333, "c": 11.195}, "sites": [["La", "2a", 0, 0, 0], ["Au", "4e", 0, 0, 0.3753], ["Al", "4d", 0, 0.5, 0.25]], "relaxed_in": "r²SCAN", "starting_structure": "a calculated one from the Open Quantum Materials Database"}, "ground_state": {"method": "r²SCAN", "program": "dft", "energy_above_hull_meV_per_atom": 0, "magnetic_order": "none"}, "notes_on_the_results": {"notes": ["The plasma frequency is 5.58 eV in the ab plane and 4.14 along c, with a root mean square of 5.14. On their own k-mesh, these sums have 0.47 states per eV and atom at the Fermi level.", "The resistivity times λ is 11.5 × 10⁻¹⁶ Ω m² in the ab plane and 20.7 along c, with a harmonic mean of 13.5."]}, "run_times": {"this_property": ["r²SCAN single point with band energies, 3 runs (5 atoms, 512 k-points): from 11 s (bands at 89 k-points) to 18 s (bands at 320 k-points) on 4 vCPUs (AMD EPYC), summing to 45 s.", "BoltzTraP2, band interpolation and Boltzmann transport, 2 runs (5 atoms, 4 bands): 9 s (89 irreducible k-points) and 10 s (180 irreducible k-points) on 4 vCPUs (AMD EPYC).", "Together these used 4.3 vCPU-minutes."]}}